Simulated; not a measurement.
{"formula": "SnWO4", "space_group": "P2_13", "property": "band gap under pressure", "method": {"name": "r²SCAN, from cells of slightly less and more volume with the shape and atoms relaxed, at 0 K", "program": "dft", "known_error": "In our tests of r²SCAN on nine mostly stiff crystals without moments, the gap's dE/d ln V was on average 1.0 eV from the measured one and its dE/dP 7 meV per GPa, though a soft crystal's error per GPa can be many times that."}, "notes": ["The slopes leave out spin–orbit coupling, which can change them.", "The remaining notes are on the crystal's structure and ground state.", "A real form can lie above another if it is made at high pressure or temperature. DFT can also misrank two forms, as r²SCAN puts rutile above anatase, and hcp Co above bcc.", "In a wide-gap oxide of Ti, V, Nb, Ta, Mo or W, the gap in r²SCAN is typically 0 to 15% below the measured edge of absorption, by our tests.", "With spin–orbit coupling a gap in r²SCAN is usually too narrow, so it needn't be nearer the real one than the gap without."], "structure": {"cell": {"a": 7.361}, "sites": [["Sn", "4a", 0.3374, 0.3374, 0.3374], ["W", "4a", 0.6637, 0.6637, 0.6637], ["O", "4a", 0.8017, 0.8017, 0.8017], ["O", "12b", 0.0495, 0.3648, 0.2754]], "relaxed_in": "r²SCAN", "starting_structure": "a calculated one from the Open Quantum Materials Database"}, "values": {"gap_slope_with_pressure_meV_per_GPa": -111, "gap_slope_with_log_volume_eV": 2.16, "least_direct_gap_slope_with_log_volume_eV": 2.06, "hydrostatic_bulk_modulus_GPa": 19.4}, "measured": ["Measured: bulk modulus 22.9 GPa (powder, synchrotron XRD in a diamond-anvil cell)."], "ground_state": {"method": "r²SCAN", "program": "dft", "energy_above_hull_meV_per_atom": 28, "band_gap_eV": 3.97, "band_gap_with_spin_orbit_eV": 3.8, "magnetic_order": "none"}, "notes_on_the_results": {"notes": ["With 2% less and more volume (steps of 0.02 in ln V), and the shape and atoms relaxed, the pressure changes by +0.42 and −0.35 GPa, which is a bulk modulus of 19.4 GPa.", "The r²SCAN gap changes by −44 meV when squeezed and by +42 meV when stretched, so dE/d ln V is 2.16 eV and dE/dP is −111.3 meV per GPa.", "The least direct gap changes by −42 meV when squeezed and by +40 meV when stretched, so its dE/d ln V is 2.06 eV and its dE/dP is −106.1 meV per GPa.", "The remaining notes are on the crystal's structure and ground state.", "Another structure of this formula, a measured one (COD 9007595) in space group Pnna, lies 26 meV per atom below the crystal."]}, "run_times": {"this_property": ["r²SCAN relaxation in a fixed cell, 3 runs (24 atoms, 5×5×5 k-mesh): from 20 s (4 steps) to 26 s (6 steps) on 16 vCPUs (AMD EPYC), summing to 72 s.", "r²SCAN single point with band energies, 3 runs (24 atoms, bands at 23 k-points): from 8 s (32 k-points) to 13 s (3×3×3 k-mesh) on 16 vCPUs (AMD EPYC), summing to 32 s.", "Together these used 28 vCPU-minutes."]}}